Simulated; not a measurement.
{"material": "amorphous Ga₀.₉B₀.₁O₁.₅ on 4H-SiC", "family": "amorphous insulators on GaN and silicon carbide", "design": {"channel": "4H-SiC", "host": "Ga", "guest": "B", "share": 0.1, "nitrogen": 0}, "what": "one periodic stack of amorphous Ga₀.₉B₀.₁O₁.₅ and 4H-SiC(0001), with two interfaces", "formula": "Ga43B5C120H24O84Si120", "method": "Quenched from the melt with the learned potential PET-MAD, and partly relaxed in r²SCAN with the channel's inner planes held. The barriers use this stack's line-up, HSE06 edges for the channel, and dielectric-dependent PBE0 edges for the vibrating glass. The channel is two mirrored halves, whose backs are capped with hydrogen and face each other across a gap.", "check_against_measurements": {"summary": "Barriers for holes were compared with 18 photoemission values from three groups, mostly of simple oxides on GaN. A change of insulator within one group's values was 0.63 eV off, against 1.03 eV for predicting no change, but among the metal oxides alone it was hardly better than predicting no change. Barriers for electrons failed the same check (1.6 eV off, no better than no change), and oxynitrides, the interface's own dipole and the other properties are unchecked.", "properties": {"barrier for holes": {"bar": "missed, with an error in a change of 0.63 eV, where 0.5 was allowed and predicting no change gives 1.03", "least_change_taken_as_resolved": "0.65 eV"}}, "failed": {"barrier for electrons": "an error in a change of 1.63 eV, against a bar of 0.50 and 1.60 for predicting no change"}}, "known_limit": "Against 12 measured cases on GaN and SiC, ten of this method's conduction edges were within about 0.8 eV, as often high as low. MgO's was about 3 eV too low, and that of an oxide of Al and Ti 1.5 eV too high. So a change in the barrier for electrons between insulators was no better than predicting none.", "caveats": ["By our own rule, a cell is partly crystallised if its cations' strongest Bragg peak is over half a perfect crystal's. Glassy ones have 0.15 to 0.4 of it, and some lie between.", "The hybrid's gaps of these glasses can miss those of real films by about 2 eV either way. Silica's is 9.9 eV against a measured 8.9 (Afanas'ev and Stesmans, 2000), and MgO's barriers on GaN are 2.3 eV for holes and 0.1 for electrons, against a measured 1.2 and 2.8 (Supardan and colleagues, 2019)."], "quench_ps": 13.8, "partly_crystallised": false, "strongest_bragg_peak_of_the_cations": 0.255, "barriers_ev": {"electrons": -1.118, "holes": 3.108}, "r2scan_gap_at_one_k_point_ev": 1.463, "largest_force_left_ev_angstrom": 0.05, "structure_from_learned_potential": {"lattice_angstrom": [[9.228, 5.328, 0.0], [-9.228, 5.328, 0.0], [0.0, 0.0, 45.901]], "sites_fractional": [["Si", 0.9979, 0.4994, 0.598], ["Si", 0.1634, 0.8377, 0.5976], ["Si", 0.9976, 0.0016, 0.5972], ["Si", 0.1636, 0.3368, 0.6007], ["Si", 0.336, 0.671, 0.5988], ["Si", 0.3352, 0.1709, 0.5969], ["Si", 0.4954, 0.4983, 0.598], ["Si", 0.6652, 0.836, 0.5964], ["Si", 0.4985, 0.0034, 0.5949], ["Si", 0.6708, 0.3397, 0.5979], ["Si", 0.8345, 0.6698, 0.5975], ["Si", 0.8282, 0.164, 0.5937], ["C", 0.166, 0.6693, 0.5853], ["C", 0.3303, 0.0021, 0.583], ["C", 0.1664, 0.1704, 0.5851], ["C", 0.3299, 0.5012, 0.5845], ["C", 0.4994, 0.836, 0.5826], ["C", 0.5018, 0.3353, 0.5835], ["C", 0.6651, 0.667, 0.5845], ["C", 0.8327, 0.9995, 0.5821], ["C", 0.6644, 0.1712, 0.5823], ["C", 0.8345, 0.5042, 0.5833], ["C", 0.9984, 0.8358, 0.5832], ["C", 0.9987, 0.3337, 0.5836], ["Si", 0.1665, 0.6671, 0.5432], ["Si", 0.3323, 0.0002, 0.5421], ["Si", 0.1667, 0.1679, 0.5431], ["Si", 0.3322, 0.4999, 0.5432], ["Si", 0.4996, 0.8332, 0.542], ["Si", 0.5005, 0.3337, 0.5425], ["Si", 0.6662, 0.6663, 0.5428], ["Si", 0.8334, 0.9995, 0.5416], ["Si", 0.6661, 0.168, 0.5417], ["Si", 0.8334, 0.5007, 0.5424], ["Si", 0.9997, 0.8335, 0.5423], ["Si", 0.0008, 0.334, 0.5425], ["C", 0.1667, 0.5, 0.5286], ["C", 0.3333, 0.8333, 0.5286], ["C", 0.1667, 1.0, 0.5286], ["C", 0.3333, 0.3333, 0.5286], ["C", 0.5, 0.6667, 0.5286], ["C", 0.5, 0.1667, 0.5286], ["C", 0.6667, 0.5, 0.5286], ["C", 0.8333, 0.8333, 0.5286], ["C", 0.6667, 1.0, 0.5286], ["C", 0.8333, 0.3333, 0.5286], ["C", 0.0, 0.6667, 0.5286], ["C", 0.0, 0.1667, 0.5286], ["Si", 0.1667, 0.5, 0.4873], ["Si", 0.3333, 0.8333, 0.4873], ["Si", 0.1667, 1.0, 0.4873], ["Si", 0.3333, 0.3333, 0.4873], ["Si", 0.5, 0.6667, 0.4873], ["Si", 0.5, 0.1667, 0.4873], ["Si", 0.6667, 0.5, 0.4873], ["Si", 0.8333, 0.8333, 0.4873], ["Si", 0.6667, 1.0, 0.4873], ["Si", 0.8333, 0.3333, 0.4873], ["Si", 0.0, 0.6667, 0.4873], ["Si", 0.0, 0.1667, 0.4873], ["C", 0.1667, 0.6667, 0.4736], ["C", 0.3333, 0.0, 0.4736], ["C", 0.1667, 0.1667, 0.4736], ["C", 0.3333, 0.5, 0.4736], ["C", 0.5, 0.8333, 0.4736], ["C", 0.5, 0.3333, 0.4736], ["C", 0.6667, 0.6667, 0.4736], ["C", 0.8333, 0.0, 0.4736], ["C", 0.6667, 0.1667, 0.4736], ["C", 0.8333, 0.5, 0.4736], ["C", 0.0, 0.8333, 0.4736], ["C", 0.0, 0.3333, 0.4736], ["Si", 0.1667, 0.6667, 0.4325], ["Si", 0.3333, 0.0, 0.4325], ["Si", 0.1667, 0.1667, 0.4325], ["Si", 0.3333, 0.5, 0.4325], ["Si", 0.5, 0.8333, 0.4325], ["Si", 0.5, 0.3333, 0.4325], ["Si", 0.6667, 0.6667, 0.4325], ["Si", 0.8333, 0.0, 0.4325], ["Si", 0.6667, 0.1667, 0.4325], ["Si", 0.8333, 0.5, 0.4325], ["Si", 0.0, 0.8333, 0.4325], ["Si", 0.0, 0.3333, 0.4325], ["C", 1.0, 0.5, 0.4189], ["C", 0.1667, 0.8333, 0.4189], ["C", 0.0, 0.0, 0.4189], ["C", 0.1667, 0.3333, 0.4189], ["C", 0.3333, 0.6667, 0.4189], ["C", 0.3333, 0.1667, 0.4189], ["C", 0.5, 0.5, 0.4189], ["C", 0.6667, 0.8333, 0.4189], ["C", 0.5, 1.0, 0.4189], ["C", 0.6667, 0.3333, 0.4189], ["C", 0.8333, 0.6667, 0.4189], ["C", 0.8333, 0.1667, 0.4189], ["Si", 1.0, 0.5, 0.3776], ["Si", 0.1667, 0.8333, 0.3776], ["Si", 0.0, 0.0, 0.3776], ["Si", 0.1667, 0.3333, 0.3776], ["Si", 0.3333, 0.6667, 0.3776], ["Si", 0.3333, 0.1667, 0.3776], ["Si", 0.5, 0.5, 0.3776], ["Si", 0.6667, 0.8333, 0.3776], ["Si", 0.5, 1.0, 0.3776], ["Si", 0.6667, 0.3333, 0.3776], ["Si", 0.8333, 0.6667, 0.3776], ["Si", 0.8333, 0.1667, 0.3776], ["C", 0.1667, 0.6667, 0.3639], ["C", 0.3333, 0.0, 0.3639], ["C", 0.1667, 0.1667, 0.3639], ["C", 0.3333, 0.5, 0.3639], ["C", 0.5, 0.8333, 0.3639], ["C", 0.5, 0.3333, 0.3639], ["C", 0.6667, 0.6667, 0.3639], ["C", 0.8333, 0.0, 0.3639], ["C", 0.6667, 0.1667, 0.3639], ["C", 0.8333, 0.5, 0.3639], ["C", 0.0, 0.8333, 0.3639], ["C", 0.0, 0.3333, 0.3639], ["H", 0.1667, 0.6667, 0.3406], ["H", 0.3333, 0.0, 0.3406], ["H", 0.1667, 0.1667, 0.3406], ["H", 0.3333, 0.5, 0.3406], ["H", 0.5, 0.8333, 0.3406], ["H", 0.5, 0.3333, 0.3406], ["H", 0.6667, 0.6667, 0.3406], ["H", 0.8333, 0.0, 0.3406], ["H", 0.6667, 0.1667, 0.3406], ["H", 0.8333, 0.5, 0.3406], ["H", 0.0, 0.8333, 0.3406], ["H", 0.0, 0.3333, 0.3406], ["Si", 0.0013, 0.5001, 0.0017], ["Si", 0.1678, 0.8335, 0.0009], ["Si", 0.0038, 0.0041, 0.9985], ["Si", 0.1659, 0.333, 0.9993], ["Si", 0.3339, 0.6672, 0.9997], ["Si", 0.3318, 0.1637, 0.9993], ["Si", 0.4995, 0.5006, 0.9998], ["Si", 0.6693, 0.8349, 0.9999], ["Si", 0.5006, 0.0007, 0.0006], ["Si", 0.6678, 0.3351, 0.0001], ["Si", 0.8347, 0.6659, 0.9997], ["Si", 0.8331, 0.1704, 0.0007], ["C", 0.1679, 0.6674, 0.014], ["C", 0.3338, 0.999, 0.0141], ["C", 0.1675, 0.1673, 0.0136], ["C", 0.333, 0.5002, 0.0132], ["C", 0.5014, 0.8341, 0.0139], ["C", 0.4996, 0.3326, 0.0131], ["C", 0.6691, 0.6673, 0.0134], ["C", 0.8364, 0.0028, 0.0128], ["C", 0.6655, 0.1683, 0.0139], ["C", 0.8336, 0.5008, 0.0143], ["C", 0.9996, 0.8346, 0.0129], ["C", 0.0008, 0.3341, 0.0145], ["Si", 0.1672, 0.6669, 0.055], ["Si", 0.3334, 0.9998, 0.0549], ["Si", 0.1667, 0.1668, 0.0545], ["Si", 0.3332, 0.4999, 0.0544], ["Si", 0.5001, 0.8333, 0.0548], ["Si", 0.4997, 0.333, 0.0544], ["Si", 0.6673, 0.6667, 0.0546], ["Si", 0.8344, 0.0006, 0.0543], ["Si", 0.6663, 0.1671, 0.055], ["Si", 0.833, 0.5001, 0.0551], ["Si", 0.9995, 0.8338, 0.0545], ["Si", 0.0003, 0.3333, 0.055], ["C", 0.1667, 0.5, 0.0684], ["C", 0.3333, 0.8333, 0.0684], ["C", 0.1667, 1.0, 0.0684], ["C", 0.3333, 0.3333, 0.0684], ["C", 0.5, 0.6667, 0.0684], ["C", 0.5, 0.1667, 0.0684], ["C", 0.6667, 0.5, 0.0684], ["C", 0.8333, 0.8333, 0.0684], ["C", 0.6667, 1.0, 0.0684], ["C", 0.8333, 0.3333, 0.0684], ["C", 0.0, 0.6667, 0.0684], ["C", 0.0, 0.1667, 0.0684], ["Si", 0.1667, 0.5, 0.1097], ["Si", 0.3333, 0.8333, 0.1097], ["Si", 0.1667, 1.0, 0.1097], ["Si", 0.3333, 0.3333, 0.1097], ["Si", 0.5, 0.6667, 0.1097], ["Si", 0.5, 0.1667, 0.1097], ["Si", 0.6667, 0.5, 0.1097], ["Si", 0.8333, 0.8333, 0.1097], ["Si", 0.6667, 1.0, 0.1097], ["Si", 0.8333, 0.3333, 0.1097], ["Si", 0.0, 0.6667, 0.1097], ["Si", 0.0, 0.1667, 0.1097], ["C", 0.1667, 0.6667, 0.1234], ["C", 0.3333, 0.0, 0.1234], ["C", 0.1667, 0.1667, 0.1234], ["C", 0.3333, 0.5, 0.1234], ["C", 0.5, 0.8333, 0.1234], ["C", 0.5, 0.3333, 0.1234], ["C", 0.6667, 0.6667, 0.1234], ["C", 0.8333, 0.0, 0.1234], ["C", 0.6667, 0.1667, 0.1234], ["C", 0.8333, 0.5, 0.1234], ["C", 0.0, 0.8333, 0.1234], ["C", 0.0, 0.3333, 0.1234], ["Si", 0.1667, 0.6667, 0.1646], ["Si", 0.3333, 0.0, 0.1646], ["Si", 0.1667, 0.1667, 0.1646], ["Si", 0.3333, 0.5, 0.1646], ["Si", 0.5, 0.8333, 0.1646], ["Si", 0.5, 0.3333, 0.1646], ["Si", 0.6667, 0.6667, 0.1646], ["Si", 0.8333, 0.0, 0.1646], ["Si", 0.6667, 0.1667, 0.1646], ["Si", 0.8333, 0.5, 0.1646], ["Si", 0.0, 0.8333, 0.1646], ["Si", 0.0, 0.3333, 0.1646], ["C", 1.0, 0.5, 0.1782], ["C", 0.1667, 0.8333, 0.1782], ["C", 0.0, 0.0, 0.1782], ["C", 0.1667, 0.3333, 0.1782], ["C", 0.3333, 0.6667, 0.1782], ["C", 0.3333, 0.1667, 0.1782], ["C", 0.5, 0.5, 0.1782], ["C", 0.6667, 0.8333, 0.1782], ["C", 0.5, 1.0, 0.1782], ["C", 0.6667, 0.3333, 0.1782], ["C", 0.8333, 0.6667, 0.1782], ["C", 0.8333, 0.1667, 0.1782], ["Si", 1.0, 0.5, 0.2194], ["Si", 0.1667, 0.8333, 0.2194], ["Si", 0.0, 0.0, 0.2194], ["Si", 0.1667, 0.3333, 0.2194], ["Si", 0.3333, 0.6667, 0.2194], ["Si", 0.3333, 0.1667, 0.2194], ["Si", 0.5, 0.5, 0.2194], ["Si", 0.6667, 0.8333, 0.2194], ["Si", 0.5, 1.0, 0.2194], ["Si", 0.6667, 0.3333, 0.2194], ["Si", 0.8333, 0.6667, 0.2194], ["Si", 0.8333, 0.1667, 0.2194], ["C", 0.1667, 0.6667, 0.2332], ["C", 0.3333, 0.0, 0.2332], ["C", 0.1667, 0.1667, 0.2332], ["C", 0.3333, 0.5, 0.2332], ["C", 0.5, 0.8333, 0.2332], ["C", 0.5, 0.3333, 0.2332], ["C", 0.6667, 0.6667, 0.2332], ["C", 0.8333, 0.0, 0.2332], ["C", 0.6667, 0.1667, 0.2332], ["C", 0.8333, 0.5, 0.2332], ["C", 0.0, 0.8333, 0.2332], ["C", 0.0, 0.3333, 0.2332], ["H", 0.1667, 0.6667, 0.2565], ["H", 0.3333, 0.0, 0.2565], ["H", 0.1667, 0.1667, 0.2565], ["H", 0.3333, 0.5, 0.2565], ["H", 0.5, 0.8333, 0.2565], ["H", 0.5, 0.3333, 0.2565], ["H", 0.6667, 0.6667, 0.2565], ["H", 0.8333, 0.0, 0.2565], ["H", 0.6667, 0.1667, 0.2565], ["H", 0.8333, 0.5, 0.2565], ["H", 0.0, 0.8333, 0.2565], ["H", 0.0, 0.3333, 0.2565], ["O", 0.9839, 0.4827, 0.6333], ["O", 0.1907, 0.9982, 0.864], ["Ga", 0.0647, 0.4868, 0.8005], ["Ga", 0.962, 0.68, 0.7257], ["Ga", 0.9705, 0.4456, 0.8817], ["O", 0.3688, 0.8885, 0.6779], ["O", 0.6316, 0.2086, 0.7733], ["O", 0.1268, 0.6675, 0.7866], ["Ga", 0.2002, 0.8371, 0.8085], ["O", 0.6209, 0.6035, 0.7235], ["O", 0.5872, 0.7516, 0.9022], ["O", 0.1586, 0.755, 0.7308], ["Ga", 0.0095, 0.6593, 0.9431], ["O", 0.6673, 0.8351, 0.9646], ["Ga", 0.0771, 0.2684, 0.7463], ["O", 0.0195, 0.0132, 0.9621], ["O", 0.9804, 0.9918, 0.633], ["O", 0.3378, 0.6756, 0.9641], ["Ga", 0.8864, 0.3468, 0.7182], ["O", 0.0747, 0.8113, 0.9157], ["O", 0.6867, 0.5777, 0.8527], ["O", 0.6805, 0.9833, 0.8745], ["O", 0.9488, 0.7142, 0.8553], ["O", 0.8712, 0.8941, 0.6809], ["O", 0.2907, 0.3073, 0.6857], ["Ga", 0.353, 0.4926, 0.773], ["O", 0.3661, 0.6404, 0.7454], ["Ga", 0.6543, 0.4992, 0.9462], ["O", 0.6762, 0.2345, 0.9115], ["O", 0.3542, 0.6871, 0.6339], ["O", 0.8363, 0.65, 0.9626], ["Ga", 0.4386, 0.0845, 0.7662], ["O", 0.6792, 0.3467, 0.9635], ["O", 0.1629, 0.1347, 0.9131], ["O", 0.1527, 0.4048, 0.7817], ["O", 0.7094, 0.9116, 0.7355], ["O", 0.8048, 0.1443, 0.6289], ["O", 0.9189, 0.8151, 0.7447], ["Ga", 0.7844, 0.1746, 0.7854], ["Ga", 0.8584, 0.3066, 0.6515], ["O", 0.4849, 0.4814, 0.6327], ["Ga", 0.8809, 0.1321, 0.8787], ["O", 0.6433, 0.9451, 0.6788], ["O", 0.8705, 0.3721, 0.8003], ["B", 0.5991, 0.8821, 0.895], ["O", 0.3564, 0.0594, 0.9125], ["Ga", 0.5713, 0.7194, 0.7428], ["O", 0.7943, 0.8109, 0.808], ["Ga", 0.7202, 0.9055, 0.8352], ["O", 0.6602, 0.1912, 0.7142], ["Ga", 0.9374, 0.8976, 0.7814], ["Ga", 0.187, 0.9972, 0.9394], ["O", 0.9204, 0.1951, 0.676], ["Ga", 0.261, 0.4049, 0.8435], ["O", 0.6228, 0.4935, 0.6788], ["Ga", 0.1218, 0.3167, 0.6766], ["O", 0.5179, 0.9137, 0.9144], ["O", 0.1862, 0.9863, 0.6843], ["Ga", 0.6258, 0.627, 0.8137], ["Ga", 0.0579, 0.1828, 0.939], ["O", 0.1466, 0.6201, 0.8799], ["O", 0.3736, 0.1676, 0.7969], ["Ga", 0.8025, 0.5324, 0.6615], ["O", 0.6644, 0.852, 0.6318], ["Ga", 0.2141, 0.1907, 0.7891], ["Ga", 0.5041, 0.8058, 0.9473], ["Ga", 0.643, 0.3532, 0.8864], ["O", 0.1611, 0.8634, 0.6335], ["B", 0.6078, 0.4903, 0.7087], ["O", 0.5033, 0.9925, 0.9646], ["O", 0.8531, 0.6801, 0.6336], ["Ga", 0.8214, 0.0041, 0.6559], ["Ga", 0.8454, 0.3216, 0.9405], ["O", 0.3616, 0.4401, 0.877], ["Ga", 0.8854, 0.9366, 0.7189], ["O", 0.2394, 0.7889, 0.8448], ["O", 0.5867, 0.3637, 0.7223], ["O", 0.2022, 0.5464, 0.834], ["O", 0.348, 0.172, 0.6333], ["O", 0.4814, 0.2582, 0.8613], ["Ga", 0.3361, 0.0103, 0.6534], ["O", 0.1574, 0.8287, 0.9651], ["O", 0.3603, 0.9083, 0.7859], ["Ga", 0.3092, 0.1643, 0.8864], ["O", 0.1544, 0.3373, 0.636], ["O", 0.509, 0.5053, 0.9646], ["Ga", 0.0022, 0.8533, 0.6597], ["O", 0.9022, 0.9943, 0.857], ["O", 0.0903, 0.9249, 0.8072], ["O", 0.4073, 0.4416, 0.8155], ["O", 0.4795, 0.1989, 0.6824], ["O", 0.9317, 0.2106, 0.9158], ["O", 0.1744, 0.2131, 0.8296], ["Ga", 0.749, 0.4108, 0.7748], ["B", 0.8212, 0.5909, 0.857], ["Ga", 0.6139, 0.9982, 0.714], ["O", 0.4478, 0.9297, 0.7356], ["O", 0.6923, 0.3525, 0.6339], ["O", 0.9786, 0.3086, 0.8605], ["O", 0.7173, 0.0376, 0.8115], ["B", 0.204, 0.6501, 0.8524], ["O", 0.4883, 0.0025, 0.6306], ["Ga", 0.4933, 0.8493, 0.6522], ["O", 0.8384, 0.4018, 0.6832], ["Ga", 0.4476, 0.3411, 0.6593], ["Ga", 0.2364, 0.1499, 0.7099], ["O", 0.9975, 0.5021, 0.966], ["Ga", 0.065, 0.0184, 0.8403], ["Ga", 0.2916, 0.7549, 0.7575], ["O", 0.2822, 0.3096, 0.755], ["O", 0.8124, 0.4573, 0.8636], ["O", 0.5636, 0.719, 0.8423], ["O", 0.9178, 0.4886, 0.9169], ["Ga", 0.1169, 0.8068, 0.8774], ["O", 0.3251, 0.1431, 0.9645], ["O", 0.6197, 0.488, 0.9072], ["Ga", 0.2883, 0.9162, 0.7103], ["O", 0.8804, 0.2225, 0.7496], ["O", 0.5435, 0.6392, 0.7791], ["O", 0.9406, 0.689, 0.6863], ["B", 0.5757, 0.2493, 0.705], ["O", 0.1564, 0.3299, 0.9643], ["Ga", 0.5494, 0.5999, 0.8772], ["Ga", 0.5188, 0.0819, 0.9291], ["O", 0.8291, 0.1814, 0.9656], ["O", 0.6539, 0.4618, 0.8012], ["O", 0.8705, 0.4947, 0.7427], ["O", 0.0538, 0.1154, 0.7206], ["O", 0.0865, 0.3918, 0.7133], ["O", 0.3151, 0.0742, 0.7357], ["Ga", 0.4895, 0.3198, 0.8214], ["O", 0.0216, 0.0955, 0.7779]]}, "structure_after_r2scan": {"lattice_angstrom": [[9.228, 5.328, 0.0], [-9.228, 5.328, 0.0], [0.0, 0.0, 45.901]], "sites_fractional": [["Si", 0.9954, 0.4998, 0.5964], ["Si", 0.1641, 0.8355, 0.5969], ["Si", 0.9974, 0.9986, 0.597], ["Si", 0.1629, 0.3367, 0.6004], ["Si", 0.3368, 0.6697, 0.5985], ["Si", 0.3359, 0.1674, 0.597], ["Si", 0.494, 0.4952, 0.5985], ["Si", 0.666, 0.8339, 0.5958], ["Si", 0.4991, 0.0006, 0.5948], ["Si", 0.6668, 0.3377, 0.5969], ["Si", 0.835, 0.6678, 0.5972], ["Si", 0.8277, 0.1622, 0.5947], ["C", 0.1662, 0.6677, 0.5849], ["C", 0.3311, 0.9998, 0.5828], ["C", 0.1667, 0.1695, 0.5859], ["C", 0.3295, 0.4995, 0.5847], ["C", 0.5001, 0.8342, 0.5824], ["C", 0.499, 0.333, 0.583], ["C", 0.6646, 0.6643, 0.5847], ["C", 0.8331, 0.999, 0.5822], ["C", 0.6648, 0.1692, 0.5828], ["C", 0.8322, 0.502, 0.5826], ["C", 0.9989, 0.8342, 0.583], ["C", 0.9979, 0.3329, 0.5838], ["Si", 0.1668, 0.6669, 0.5429], ["Si", 0.3326, 0.9999, 0.5419], ["Si", 0.1669, 0.168, 0.5432], ["Si", 0.3321, 0.4994, 0.5431], ["Si", 0.4998, 0.833, 0.5419], ["Si", 0.4999, 0.3333, 0.5423], ["Si", 0.6661, 0.6656, 0.5428], ["Si", 0.8334, 0.9995, 0.5417], ["Si", 0.6662, 0.1675, 0.5419], ["Si", 0.8328, 0.5004, 0.542], ["Si", 0.9996, 0.8332, 0.5421], ["Si", 0.0004, 0.3335, 0.5424], ["C", 0.1667, 0.5, 0.5286], ["C", 0.3333, 0.8333, 0.5286], ["C", 0.1667, 1.0, 0.5286], ["C", 0.3333, 0.3333, 0.5286], ["C", 0.5, 0.6667, 0.5286], ["C", 0.5, 0.1667, 0.5286], ["C", 0.6667, 0.5, 0.5286], ["C", 0.8333, 0.8333, 0.5286], ["C", 0.6667, 1.0, 0.5286], ["C", 0.8333, 0.3333, 0.5286], ["C", 0.0, 0.6667, 0.5286], ["C", 0.0, 0.1667, 0.5286], ["Si", 0.1667, 0.5, 0.4873], ["Si", 0.3333, 0.8333, 0.4873], ["Si", 0.1667, 1.0, 0.4873], ["Si", 0.3333, 0.3333, 0.4873], ["Si", 0.5, 0.6667, 0.4873], ["Si", 0.5, 0.1667, 0.4873], ["Si", 0.6667, 0.5, 0.4873], ["Si", 0.8333, 0.8333, 0.4873], ["Si", 0.6667, 1.0, 0.4873], ["Si", 0.8333, 0.3333, 0.4873], ["Si", 0.0, 0.6667, 0.4873], ["Si", 0.0, 0.1667, 0.4873], ["C", 0.1667, 0.6667, 0.4736], ["C", 0.3333, 0.0, 0.4736], ["C", 0.1667, 0.1667, 0.4736], ["C", 0.3333, 0.5, 0.4736], ["C", 0.5, 0.8333, 0.4736], ["C", 0.5, 0.3333, 0.4736], ["C", 0.6667, 0.6667, 0.4736], ["C", 0.8333, 0.0, 0.4736], ["C", 0.6667, 0.1667, 0.4736], ["C", 0.8333, 0.5, 0.4736], ["C", 0.0, 0.8333, 0.4736], ["C", 0.0, 0.3333, 0.4736], ["Si", 0.1667, 0.6667, 0.4325], ["Si", 0.3333, 0.0, 0.4325], ["Si", 0.1667, 0.1667, 0.4325], ["Si", 0.3333, 0.5, 0.4325], ["Si", 0.5, 0.8333, 0.4325], ["Si", 0.5, 0.3333, 0.4325], ["Si", 0.6667, 0.6667, 0.4325], ["Si", 0.8333, 0.0, 0.4325], ["Si", 0.6667, 0.1667, 0.4325], ["Si", 0.8333, 0.5, 0.4325], ["Si", 0.0, 0.8333, 0.4325], ["Si", 0.0, 0.3333, 0.4325], ["C", 1.0, 0.5, 0.4189], ["C", 0.1667, 0.8333, 0.4189], ["C", 0.0, 0.0, 0.4189], ["C", 0.1667, 0.3333, 0.4189], ["C", 0.3333, 0.6667, 0.4189], ["C", 0.3333, 0.1667, 0.4189], ["C", 0.5, 0.5, 0.4189], ["C", 0.6667, 0.8333, 0.4189], ["C", 0.5, 1.0, 0.4189], ["C", 0.6667, 0.3333, 0.4189], ["C", 0.8333, 0.6667, 0.4189], ["C", 0.8333, 0.1667, 0.4189], ["Si", 1.0, 0.5, 0.3776], ["Si", 0.1667, 0.8333, 0.3776], ["Si", 0.0, 0.0, 0.3776], ["Si", 0.1667, 0.3333, 0.3776], ["Si", 0.3333, 0.6667, 0.3776], ["Si", 0.3333, 0.1667, 0.3776], ["Si", 0.5, 0.5, 0.3776], ["Si", 0.6667, 0.8333, 0.3776], ["Si", 0.5, 1.0, 0.3776], ["Si", 0.6667, 0.3333, 0.3776], ["Si", 0.8333, 0.6667, 0.3776], ["Si", 0.8333, 0.1667, 0.3776], ["C", 0.1667, 0.6667, 0.3639], ["C", 0.3333, 0.0, 0.3639], ["C", 0.1667, 0.1667, 0.3639], ["C", 0.3333, 0.5, 0.3639], ["C", 0.5, 0.8333, 0.3639], ["C", 0.5, 0.3333, 0.3639], ["C", 0.6667, 0.6667, 0.3639], ["C", 0.8333, 0.0, 0.3639], ["C", 0.6667, 0.1667, 0.3639], ["C", 0.8333, 0.5, 0.3639], ["C", 0.0, 0.8333, 0.3639], ["C", 0.0, 0.3333, 0.3639], ["H", 0.1667, 0.6667, 0.3406], ["H", 0.3333, 0.0, 0.3406], ["H", 0.1667, 0.1667, 0.3406], ["H", 0.3333, 0.5, 0.3406], ["H", 0.5, 0.8333, 0.3406], ["H", 0.5, 0.3333, 0.3406], ["H", 0.6667, 0.6667, 0.3406], ["H", 0.8333, 0.0, 0.3406], ["H", 0.6667, 0.1667, 0.3406], ["H", 0.8333, 0.5, 0.3406], ["H", 0.0, 0.8333, 0.3406], ["H", 0.0, 0.3333, 0.3406], ["Si", 0.0015, 0.4989, 0.0023], ["Si", 0.1678, 0.8316, 0.0011], ["Si", 0.005, 0.0024, 0.9983], ["Si", 0.1665, 0.3309, 0.999], ["Si", 0.333, 0.6646, 0.9999], ["Si", 0.3329, 0.1622, 0.9991], ["Si", 0.4994, 0.4993, 0.9997], ["Si", 0.6705, 0.8328, 0.0001], ["Si", 0.5008, 0.998, 0.0007], ["Si", 0.6676, 0.3343, 0.0007], ["Si", 0.8351, 0.6646, 0.9999], ["Si", 0.8337, 0.1686, 0.0001], ["C", 0.168, 0.6661, 0.0142], ["C", 0.3344, 0.9975, 0.0139], ["C", 0.1685, 0.166, 0.0133], ["C", 0.3328, 0.4983, 0.013], ["C", 0.5018, 0.8319, 0.0138], ["C", 0.4995, 0.3316, 0.013], ["C", 0.6692, 0.6655, 0.0134], ["C", 0.8371, 0.0016, 0.0124], ["C", 0.6659, 0.1666, 0.0135], ["C", 0.8339, 0.4996, 0.0145], ["C", 0.0001, 0.8333, 0.0128], ["C", 0.0012, 0.3323, 0.0141], ["Si", 0.1673, 0.6667, 0.0552], ["Si", 0.3335, 0.9995, 0.0549], ["Si", 0.1669, 0.1666, 0.0544], ["Si", 0.333, 0.4994, 0.0544], ["Si", 0.5001, 0.8328, 0.0548], ["Si", 0.4995, 0.3327, 0.0545], ["Si", 0.6673, 0.6664, 0.0547], ["Si", 0.8346, 0.0006, 0.0543], ["Si", 0.6663, 0.1667, 0.0549], ["Si", 0.8329, 0.4999, 0.0553], ["Si", 0.9995, 0.8335, 0.0545], ["Si", 0.0003, 0.3328, 0.0549], ["C", 0.1667, 0.5, 0.0684], ["C", 0.3333, 0.8333, 0.0684], ["C", 0.1667, 1.0, 0.0684], ["C", 0.3333, 0.3333, 0.0684], ["C", 0.5, 0.6667, 0.0684], ["C", 0.5, 0.1667, 0.0684], ["C", 0.6667, 0.5, 0.0684], ["C", 0.8333, 0.8333, 0.0684], ["C", 0.6667, 1.0, 0.0684], ["C", 0.8333, 0.3333, 0.0684], ["C", 0.0, 0.6667, 0.0684], ["C", 0.0, 0.1667, 0.0684], ["Si", 0.1667, 0.5, 0.1097], ["Si", 0.3333, 0.8333, 0.1097], ["Si", 0.1667, 1.0, 0.1097], ["Si", 0.3333, 0.3333, 0.1097], ["Si", 0.5, 0.6667, 0.1097], ["Si", 0.5, 0.1667, 0.1097], ["Si", 0.6667, 0.5, 0.1097], ["Si", 0.8333, 0.8333, 0.1097], ["Si", 0.6667, 1.0, 0.1097], ["Si", 0.8333, 0.3333, 0.1097], ["Si", 0.0, 0.6667, 0.1097], ["Si", 0.0, 0.1667, 0.1097], ["C", 0.1667, 0.6667, 0.1234], ["C", 0.3333, 0.0, 0.1234], ["C", 0.1667, 0.1667, 0.1234], ["C", 0.3333, 0.5, 0.1234], ["C", 0.5, 0.8333, 0.1234], ["C", 0.5, 0.3333, 0.1234], ["C", 0.6667, 0.6667, 0.1234], ["C", 0.8333, 0.0, 0.1234], ["C", 0.6667, 0.1667, 0.1234], ["C", 0.8333, 0.5, 0.1234], ["C", 0.0, 0.8333, 0.1234], ["C", 0.0, 0.3333, 0.1234], ["Si", 0.1667, 0.6667, 0.1646], ["Si", 0.3333, 0.0, 0.1646], ["Si", 0.1667, 0.1667, 0.1646], ["Si", 0.3333, 0.5, 0.1646], ["Si", 0.5, 0.8333, 0.1646], ["Si", 0.5, 0.3333, 0.1646], ["Si", 0.6667, 0.6667, 0.1646], ["Si", 0.8333, 0.0, 0.1646], ["Si", 0.6667, 0.1667, 0.1646], ["Si", 0.8333, 0.5, 0.1646], ["Si", 0.0, 0.8333, 0.1646], ["Si", 0.0, 0.3333, 0.1646], ["C", 1.0, 0.5, 0.1782], ["C", 0.1667, 0.8333, 0.1782], ["C", 0.0, 0.0, 0.1782], ["C", 0.1667, 0.3333, 0.1782], ["C", 0.3333, 0.6667, 0.1782], ["C", 0.3333, 0.1667, 0.1782], ["C", 0.5, 0.5, 0.1782], ["C", 0.6667, 0.8333, 0.1782], ["C", 0.5, 1.0, 0.1782], ["C", 0.6667, 0.3333, 0.1782], ["C", 0.8333, 0.6667, 0.1782], ["C", 0.8333, 0.1667, 0.1782], ["Si", 1.0, 0.5, 0.2194], ["Si", 0.1667, 0.8333, 0.2194], ["Si", 0.0, 0.0, 0.2194], ["Si", 0.1667, 0.3333, 0.2194], ["Si", 0.3333, 0.6667, 0.2194], ["Si", 0.3333, 0.1667, 0.2194], ["Si", 0.5, 0.5, 0.2194], ["Si", 0.6667, 0.8333, 0.2194], ["Si", 0.5, 1.0, 0.2194], ["Si", 0.6667, 0.3333, 0.2194], ["Si", 0.8333, 0.6667, 0.2194], ["Si", 0.8333, 0.1667, 0.2194], ["C", 0.1667, 0.6667, 0.2332], ["C", 0.3333, 0.0, 0.2332], ["C", 0.1667, 0.1667, 0.2332], ["C", 0.3333, 0.5, 0.2332], ["C", 0.5, 0.8333, 0.2332], ["C", 0.5, 0.3333, 0.2332], ["C", 0.6667, 0.6667, 0.2332], ["C", 0.8333, 0.0, 0.2332], ["C", 0.6667, 0.1667, 0.2332], ["C", 0.8333, 0.5, 0.2332], ["C", 0.0, 0.8333, 0.2332], ["C", 0.0, 0.3333, 0.2332], ["H", 0.1667, 0.6667, 0.2565], ["H", 0.3333, 0.0, 0.2565], ["H", 0.1667, 0.1667, 0.2565], ["H", 0.3333, 0.5, 0.2565], ["H", 0.5, 0.8333, 0.2565], ["H", 0.5, 0.3333, 0.2565], ["H", 0.6667, 0.6667, 0.2565], ["H", 0.8333, 0.0, 0.2565], ["H", 0.6667, 0.1667, 0.2565], ["H", 0.8333, 0.5, 0.2565], ["H", 0.0, 0.8333, 0.2565], ["H", 0.0, 0.3333, 0.2565], ["O", 0.9723, 0.484, 0.632], ["O", 0.1959, 0.9726, 0.8638], ["Ga", 0.0806, 0.4704, 0.8002], ["Ga", 0.9804, 0.6647, 0.7238], ["Ga", 0.9735, 0.4168, 0.884], ["O", 0.3747, 0.8731, 0.677], ["O", 0.6477, 0.1941, 0.7725], ["O", 0.1449, 0.6518, 0.7864], ["Ga", 0.2178, 0.819, 0.8089], ["O", 0.6387, 0.5945, 0.7211], ["O", 0.6081, 0.7436, 0.9007], ["O", 0.1761, 0.7415, 0.7305], ["Ga", 0.0095, 0.6545, 0.9434], ["O", 0.6692, 0.8298, 0.9646], ["Ga", 0.0929, 0.2492, 0.747], ["O", 0.0232, 0.0097, 0.9617], ["O", 0.9821, 0.9832, 0.6328], ["O", 0.3347, 0.6712, 0.9641], ["Ga", 0.9047, 0.331, 0.7175], ["O", 0.0735, 0.7971, 0.9149], ["O", 0.6937, 0.5538, 0.8517], ["O", 0.6937, 0.9724, 0.8737], ["O", 0.9551, 0.6882, 0.8541], ["O", 0.8785, 0.8756, 0.6806], ["O", 0.3186, 0.298, 0.6855], ["Ga", 0.3719, 0.4771, 0.7724], ["O", 0.3866, 0.6284, 0.7461], ["Ga", 0.6551, 0.5019, 0.9464], ["O", 0.6783, 0.2257, 0.9128], ["O", 0.358, 0.6837, 0.6334], ["O", 0.837, 0.6486, 0.9625], ["Ga", 0.4549, 0.0698, 0.7666], ["O", 0.6804, 0.3484, 0.9638], ["O", 0.1726, 0.1232, 0.9125], ["O", 0.1706, 0.3902, 0.7814], ["O", 0.7292, 0.8986, 0.735], ["O", 0.8186, 0.1481, 0.6304], ["O", 0.9384, 0.8003, 0.7436], ["Ga", 0.7994, 0.1604, 0.7848], ["Ga", 0.9411, 0.3131, 0.651], ["O", 0.4743, 0.4692, 0.6331], ["Ga", 0.8949, 0.1159, 0.8778], ["O", 0.6544, 0.9367, 0.6788], ["O", 0.8869, 0.3579, 0.7987], ["B", 0.616, 0.8717, 0.8948], ["O", 0.3567, 0.0335, 0.913], ["Ga", 0.5914, 0.7061, 0.7422], ["O", 0.8138, 0.7974, 0.8068], ["Ga", 0.7351, 0.8928, 0.8342], ["O", 0.682, 0.1829, 0.714], ["Ga", 0.9578, 0.8815, 0.7803], ["Ga", 0.1918, 0.9896, 0.9403], ["O", 0.95, 0.1729, 0.6771], ["Ga", 0.2752, 0.3892, 0.8432], ["O", 0.6548, 0.4851, 0.6776], ["Ga", 0.1495, 0.2979, 0.6799], ["O", 0.5331, 0.902, 0.9142], ["O", 0.2016, 0.9763, 0.685], ["Ga", 0.6468, 0.6138, 0.8127], ["Ga", 0.0691, 0.1787, 0.9383], ["O", 0.1463, 0.5956, 0.8798], ["O", 0.3926, 0.1537, 0.7976], ["Ga", 0.8318, 0.513, 0.6582], ["O", 0.6687, 0.849, 0.6314], ["Ga", 0.2345, 0.1784, 0.7898], ["Ga", 0.5043, 0.8014, 0.949], ["Ga", 0.6477, 0.3432, 0.8875], ["O", 0.1643, 0.8578, 0.633], ["B", 0.6304, 0.4815, 0.707], ["O", 0.5041, 0.9834, 0.9645], ["O", 0.8597, 0.6726, 0.6332], ["Ga", 0.8289, 0.9914, 0.6558], ["Ga", 0.8371, 0.3269, 0.9439], ["O", 0.3752, 0.4404, 0.8765], ["Ga", 0.906, 0.9242, 0.7181], ["O", 0.2488, 0.7668, 0.8454], ["O", 0.6075, 0.3553, 0.7214], ["O", 0.2118, 0.5267, 0.8341], ["O", 0.3556, 0.1638, 0.6332], ["O", 0.4856, 0.2442, 0.8624], ["Ga", 0.3398, 0.9985, 0.6532], ["O", 0.1577, 0.8243, 0.965], ["O", 0.3765, 0.8934, 0.7858], ["Ga", 0.3127, 0.1357, 0.8862], ["O", 0.1351, 0.3404, 0.6372], ["O", 0.5076, 0.5033, 0.9643], ["Ga", 0.0035, 0.8352, 0.6582], ["O", 0.9152, 0.9791, 0.8555], ["O", 0.1078, 0.9069, 0.8067], ["O", 0.4198, 0.424, 0.8149], ["O", 0.4999, 0.1872, 0.6821], ["O", 0.9466, 0.201, 0.9137], ["O", 0.19, 0.1958, 0.8303], ["Ga", 0.7644, 0.3958, 0.7734], ["B", 0.8278, 0.5651, 0.8565], ["Ga", 0.6349, 0.9892, 0.7146], ["O", 0.4655, 0.9155, 0.7352], ["O", 0.6706, 0.356, 0.6328], ["O", 0.9827, 0.2907, 0.8591], ["O", 0.7263, 0.0185, 0.8098], ["B", 0.2093, 0.6267, 0.853], ["O", 0.4919, 0.9955, 0.6306], ["Ga", 0.5017, 0.8438, 0.6519], ["O", 0.8762, 0.3858, 0.681], ["Ga", 0.4959, 0.3368, 0.655], ["Ga", 0.2633, 0.142, 0.7098], ["O", 0.9962, 0.5007, 0.9665], ["Ga", 0.0765, 0.9982, 0.8393], ["Ga", 0.3094, 0.7415, 0.7571], ["O", 0.3008, 0.2936, 0.7553], ["O", 0.816, 0.4326, 0.8643], ["O", 0.5827, 0.7061, 0.8404], ["O", 0.92, 0.4781, 0.917], ["Ga", 0.1181, 0.7805, 0.8776], ["O", 0.3291, 0.1414, 0.9641], ["O", 0.6306, 0.4844, 0.9071], ["Ga", 0.3046, 0.9041, 0.7101], ["O", 0.8963, 0.2045, 0.7492], ["O", 0.5656, 0.6168, 0.7775], ["O", 0.9621, 0.6737, 0.6845], ["B", 0.5958, 0.2391, 0.7045], ["O", 0.1592, 0.326, 0.9637], ["Ga", 0.5636, 0.591, 0.8764], ["Ga", 0.5248, 0.0659, 0.9284], ["O", 0.8299, 0.1793, 0.9647], ["O", 0.6708, 0.4453, 0.8008], ["O", 0.8887, 0.4807, 0.7416], ["O", 0.0769, 0.1004, 0.7212], ["O", 0.1066, 0.3753, 0.7145], ["O", 0.3361, 0.0624, 0.736], ["Ga", 0.5067, 0.3075, 0.8221], ["O", 0.0419, 0.0806, 0.7785]]}, "definitions": "The barrier for holes is the channel's valence edge less the insulator's, and that for electrons is the insulator's conduction edge less the channel's. By our own rule, the glass's valence edge passes over one filled level for every 20 anions, which in oxides usually puts it 0.2 to 0.7 eV under the highest, and with nitrogen can put it further. Its conduction edge passes over up to as many empty levels that are spread over fewer than ten atoms.", "run_times": ["r²SCAN and HSE06 on the channel's crystal (8 atoms): 8 s on 16 vCPUs (Intel Xeon).", "melt, quench and vibrations of the glass with PET-MAD, 6 runs (125 atoms): 2,130 to 3,550 s each on 4 vCPUs (AMD EPYC).", "r²SCAN relaxation of the glass in the DFT code, 6 runs (125 atoms): 171 to 814 s each on 16 vCPUs (AMD EPYC, Intel Xeon).", "levels of the glass in the DFT code, once with HSE06 and twice with dielectric-dependent PBE0, 6 runs (125 atoms): 427 to 790 s each on 16 vCPUs (AMD EPYC, Intel Xeon).", "melt and quench of the insulator on the channel with PET-MAD, 10 runs (300 atoms): 989 to 1,889 s each on 16 vCPUs (AMD EPYC).", "r²SCAN relaxation of the stack in the DFT code, 10 runs (396 atoms): 195 to 596 s each on 16 vCPUs (AMD EPYC, Intel Xeon)."]}